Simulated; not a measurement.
{"material": "amorphous Zr₆₅Ni₁₉Ir₉W₇", "family": "amorphous metals", "design": {"base": "Zr", "second": "W", "second_percent": 7, "third": "Ir", "third_percent": 9, "fourth": "Ni", "fourth_percent": 19}, "nominal_atomic_percent": {"Ir": 9.0, "Ni": 19.0, "W": 7.0, "Zr": 65.0}, "method": "One cell of this glass, which learned potentials quenched from the melt and DFT then relaxed. One cell's values scatter about the glass's. So fast a quench leaves more disorder than a real glass has, and the composition may really crystallise or unmix. VASP then calculated the cells in r²SCAN at one k-point, without spin. A cell counts as relaxed if no force is over 0.15 eV/Å. For the moduli, our DFT code relaxed the atoms of this cell further, to a tolerance of 0.01 eV/Å, in r²SCAN at one k-point, at VASP's volume and with spin treated as in VASP. Atoms moved by up to 0.52 Å, so the moduli are of a slightly different structure from the other values'. Our DFT code then relaxed the atoms again under each of six strains, at ±1%. A cell gives no moduli if an atom then moves by over 0.15 Å. One k-point is coarse for a metal, so a finer mesh could move the moduli either way. The moduli are Voigt's averages, an upper bound. Neighbours are counted within the mean of their solid-angle shells, and their means are over the atoms. The mean bond length averages each kind of bond's median. The formation energy is from the elements' crystals and molecules, whose runs had their own cutoff and k-meshes, with no correction.", "check_against_measurements": {"summary": "Against measurements on amorphous metals, this method's mean error, and its root-mean-square error in a change, were: density 3% high and 9% (31 cases); Young's modulus 9% low and 17% (58 cases, and 2 with no value). Over amorphous materials of all sorts, they were 1% high and 2% for 50 bond lengths, and 1% high and 13% for 53 coordination numbers. No formation energy or thermal conductivity was compared. Magnetisations were compared almost only for alloys rich in Fe, Co and Ni. The spins start parallel, so a dilute alloy can keep a moment here and really be no ferromagnet, as Co₄₅Y₅₅ did, with 0.12 T. Moduli for which DFT relaxed the atoms under strain, as here, weren't compared with measurements. In those that were, a learned potential proposed how the atoms shift, which relaxes them less fully, and so gives stiffer values. So this record's method is probably further below measured moduli, on average, than that comparison shows.", "properties": {"density": {"bar": "missed, with an error in a change of 9%, against a bar of 5.5% and 80% for predicting no change", "least_change_taken_as_resolved": "10%"}, "Young's modulus": {"bar": "unchecked", "least_change_taken_as_resolved": "22%"}}}, "atoms_in_the_cell": {"Ir": 10, "Ni": 19, "W": 7, "Zr": 66}, "density_g_per_cm3": 8.716, "youngs_modulus_gpa": 76.583, "mean_coordination": 12.627, "mean_bond_length_angstrom": 3.031, "formation_energy_ev_per_atom": -0.233, "bulk_modulus_gpa": 122.006, "shear_modulus_gpa": 27.442, "failures": [], "structure_from_the_learned_potential": {"cubic_cell_side_angstrom": 12.558, "positions_angstrom": {"Ir": [[11.977, 12.068, 7.239], [10.307, 4.563, 3.252], [2.131, 10.486, 1.734], [2.392, 4.952, 3.633], [6.672, 10.783, 2.906], [4.061, 0.855, 4.665], [5.343, 4.68, 0.205], [8.03, 6.585, 3.725], [5.007, 7.343, 0.819], [7.257, 6.883, 11.812]], "Ni": [[1.216, 3.566, 11.996], [11.769, 0.725, 1.913], [10.163, 7.015, 2.203], [0.735, 1.702, 10.407], [11.963, 8.335, 3.56], [9.97, 11.406, 5.214], [8.699, 1.125, 4.622], [6.801, 0.45, 8.187], [1.795, 2.332, 4.58], [6.506, 2.248, 9.906], [5.624, 9.754, 6.57], [1.43, 8.362, 10.23], [0.223, 11.675, 10.072], [6.181, 5.809, 5.524], [2.73, 2.044, 6.891], [9.555, 0.462, 0.077], [11.674, 2.064, 12.419], [1.477, 9.831, 4.42], [2.119, 4.534, 6.499]], "W": [[9.826, 5.261, 10.229], [4.561, 1.986, 8.462], [11.735, 3.603, 10.243], [2.932, 8.108, 12.053], [3.791, 6.306, 5.503], [11.756, 9.307, 10.798], [10.4, 9.449, 1.311]], "Zr": [[1.837, 0.366, 2.969], [10.474, 6.498, 5.131], [8.439, 8.522, 6.568], [7.143, 11.744, 0.479], [10.136, 7.293, 12.093], [9.325, 0.402, 7.211], [11.308, 4.679, 0.447], [0.046, 4.084, 4.999], [7.29, 11.39, 5.414], [2.347, 0.346, 9.11], [6.4, 1.079, 3.332], [9.227, 2.893, 11.658], [10.278, 10.413, 8.69], [5.085, 12.369, 10.565], [11.776, 11.576, 12.525], [1.719, 1.048, 0.04], [9.054, 2.996, 8.719], [6.995, 10.419, 8.637], [9.845, 3.216, 5.696], [8.2, 5.184, 1.164], [4.276, 3.461, 5.098], [9.333, 11.837, 2.596], [5.895, 9.166, 11.223], [8.425, 7.671, 9.476], [4.431, 0.181, 1.102], [2.306, 10.745, 11.596], [4.227, 6.303, 10.614], [6.908, 4.699, 10.351], [5.207, 5.642, 2.794], [5.94, 8.303, 4.378], [1.981, 3.749, 9.03], [7.474, 3.983, 4.045], [0.503, 6.088, 10.813], [10.95, 0.789, 9.98], [2.353, 6.824, 8.173], [2.554, 5.435, 0.737], [9.034, 10.097, 11.501], [7.593, 8.396, 1.472], [3.852, 9.582, 9.177], [8.111, 0.307, 10.343], [3.213, 8.994, 6.155], [6.807, 2.273, 6.501], [12.513, 2.077, 7.474], [4.14, 10.948, 4.051], [2.797, 7.918, 3.01], [3.975, 2.94, 11.224], [0.493, 3.039, 2.156], [11.703, 9.689, 5.883], [12.2, 10.772, 2.942], [11.74, 5.008, 7.751], [1.004, 9.978, 8.3], [11.428, 7.667, 8.528], [11.551, 0.892, 4.557], [3.728, 2.812, 2.052], [0.434, 8.469, 0.668], [4.626, 12.12, 7.094], [4.848, 4.579, 7.941], [6.56, 2.28, 0.336], [0.089, 6.114, 2.709], [8.142, 5.438, 7.2], [4.684, 9.829, 1.335], [0.925, 7.073, 5.56], [5.64, 7.469, 7.802], [9.258, 9.099, 3.901], [1.712, 12.274, 5.902], [9.635, 2.326, 2.162]]}}, "structure_relaxed_by_dft": {"cubic_cell_side_angstrom": 12.538, "positions_angstrom": {"Ir": [[11.989, 12.029, 7.25], [10.358, 4.575, 3.147], [2.146, 10.632, 1.696], [2.338, 4.929, 3.638], [6.696, 10.791, 2.843], [4.038, 0.877, 4.673], [5.398, 4.705, 0.216], [8.083, 6.546, 3.939], [5.085, 7.33, 0.858], [7.292, 6.857, 11.794]], "Ni": [[1.256, 3.541, 12.055], [11.674, 0.721, 1.924], [10.069, 7.04, 2.3], [0.782, 1.717, 10.452], [11.969, 8.361, 3.522], [9.956, 11.368, 5.269], [8.685, 1.113, 4.627], [6.769, 0.514, 8.179], [1.743, 2.332, 4.698], [6.54, 2.198, 10.114], [5.608, 9.694, 6.469], [1.385, 8.3, 10.166], [0.171, 11.521, 9.988], [6.166, 5.787, 5.577], [2.808, 1.948, 6.944], [9.533, 0.482, 0.074], [11.668, 2.047, 12.42], [1.497, 9.857, 4.375], [2.1, 4.542, 6.461]], "W": [[9.884, 5.281, 10.149], [4.598, 1.988, 8.603], [11.758, 3.578, 10.24], [3.013, 8.104, 11.937], [3.796, 6.342, 5.487], [11.693, 9.289, 10.775], [10.464, 9.373, 1.263]], "Zr": [[1.824, 0.411, 3.006], [10.559, 6.555, 5.143], [8.332, 8.391, 6.486], [7.139, 11.856, 0.419], [10.192, 7.269, 12.096], [9.368, 0.454, 7.177], [11.262, 4.622, 0.411], [12.523, 4.105, 4.95], [7.296, 11.346, 5.394], [2.275, 0.333, 9.095], [6.391, 1.054, 3.347], [9.198, 2.882, 11.654], [10.177, 10.417, 8.616], [5.031, 12.335, 10.523], [11.722, 11.582, 12.485], [1.701, 1.014, 0.121], [9.087, 2.961, 8.675], [6.942, 10.417, 8.574], [9.76, 3.286, 5.557], [8.158, 5.225, 1.273], [4.238, 3.488, 5.174], [9.326, 11.751, 2.576], [5.883, 9.122, 11.183], [8.336, 7.636, 9.466], [4.419, 0.188, 1.116], [2.248, 10.694, 11.535], [4.274, 6.26, 10.586], [6.918, 4.645, 10.302], [5.065, 5.589, 2.847], [5.934, 8.276, 4.227], [2.001, 3.731, 8.917], [7.274, 3.956, 4.035], [0.566, 6.019, 10.811], [10.996, 0.799, 9.97], [2.393, 6.803, 8.145], [2.571, 5.462, 0.763], [9.004, 10.064, 11.434], [7.665, 8.488, 1.418], [3.822, 9.53, 9.128], [8.165, 0.291, 10.216], [3.189, 9.003, 6.116], [6.84, 2.336, 6.516], [12.463, 2.093, 7.421], [4.179, 10.961, 4.021], [2.797, 7.946, 2.986], [3.86, 2.967, 11.269], [0.473, 3.063, 2.17], [11.711, 9.6, 5.851], [12.176, 10.769, 2.928], [11.711, 5.017, 7.721], [0.963, 9.862, 8.214], [11.323, 7.591, 8.593], [11.54, 0.855, 4.571], [3.691, 2.827, 2.101], [0.526, 8.48, 0.59], [4.587, 12.103, 7.116], [4.83, 4.593, 7.977], [6.525, 2.377, 0.457], [0.098, 6.177, 2.607], [8.191, 5.406, 7.173], [4.661, 9.79, 1.316], [0.955, 7.039, 5.504], [5.635, 7.443, 7.782], [9.217, 9.084, 3.922], [1.695, 12.21, 5.901], [9.555, 2.297, 2.199]]}}, "run_times": ["tight r²SCAN relaxation in our DFT code, 6 runs (98 to 102 atoms): 133 to 195 s each on 16 vCPUs (AMD EPYC, Intel Xeon).", "r²SCAN relaxations in our DFT code at a strain of each sign, 29 runs (98 to 102 atoms): 116 to 293 s each on 16 vCPUs (AMD EPYC, Intel Xeon)."]}